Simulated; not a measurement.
{"formula": "Cu9Ag", "space_group": "Cmmm", "property": "Bader charges", "method": {"name": "r²SCAN, with Bader's analysis of the density", "program": "our DFT code", "known_error": "In our tests on over 100 crystals, our DFT code's and VASP's mean charges of an element differed by 0.01 e in the median, and by about 0.3 e at most, in perchlorates, where our DFT code's match a calculation with all the electrons."}, "notes": ["Sites are numbered by element in the order of the structure's list, and are given only where an element's atoms differ by 0.05 e or more.", "A Bader charge is not an oxidation state: in a salt it's usually smaller, and in an alloy it also counts how the atoms share the space.", "Our own script averages the atoms' charges, and gives any maximum of the density on a bond between two like atoms of a non-metal or metalloid to those atoms.", "Electrons between the atoms, as in an electride, count as an atom's unless the density has a maximum there."], "values": {"mean_charges_e": {"Cu": 0.02, "Ag": -0.19}, "charges_of_unlike_sites_e": {"Cu1": 0.08, "Cu2": 0.0, "Cu3": 0.03, "Cu4": 0.03, "Cu5": 0.0}, "mean_basin_volumes_Å3": {"Cu": 11.7, "Ag": 15.4}}, "structure": {"cell": {"a": 3.663, "b": 18.127, "c": 3.625}, "sites": [["Cu", "2a", 0, 0, 0], ["Cu", "4i", 0, 0.2021, 0], ["Cu", "4i", 0, 0.3937, 0], ["Cu", "4j", 0, 0.1061, 0.5], ["Cu", "4j", 0, 0.298, 0.5], ["Ag", "2c", 0.5, 0, 0.5]], "relaxed_in": "r²SCAN", "starting_structure": "a calculated one from the Open Quantum Materials Database"}, "ground_state": {"method": "r²SCAN", "program": "our DFT code", "energy_above_hull_meV_per_atom": 45, "magnetic_order": "none"}, "run_times": {"this_property": ["Our DFT code, r²SCAN single point with Bader charges (10 atoms, 720 k-points): 5.7 min on 4 vCPUs (Intel Xeon)."]}}